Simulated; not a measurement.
{"formula": "FrClO4", "space_group": "P4_2/nmc", "property": "spin–orbit splittings at the band edges", "method": {"name": "r²SCAN with spin–orbit coupling", "program": "dft", "known_error": "In our tests on 11 semiconductors with no atom heavier than tellurium, r²SCAN's split-off energies were typically 5% under the measured ones (in Carrier and Wei, arXiv:cond-mat/0403409), while its gaps are usually too narrow, and its spin splittings have had only one test against measurement (Sakano et al., arXiv:1205.3005)."}, "notes": ["The bands, and so the gap, were made self-consistent with spin–orbit coupling, with no atom moved.", "The crystal has an inversion, which with time reversal keeps every level twofold, so no band's spins are split.", "Coordinates of k are in the reciprocal axes of the conventional cell.", "The remaining notes are on the crystal's structure and ground state.", "Nearly all the compounds of Fr from which the hull is built are copies of like elements' compounds, so a missing competing phase is likelier than usual.", "The gap in r²SCAN is typically 20 to 30% too narrow, by our tests."], "values": {"r²SCAN_gap_without_the_coupling_eV": 6.19, "r²SCAN_gap_with_the_coupling_eV": 6.18, "valence_top_at": "near k = (0.46, 0, 0.5)", "conduction_bottom_at": "Γ", "valence_spin_splitting_meV": 0, "valence_spin_splitting_coefficient_α_eV_Å": 0, "conduction_spin_splitting_meV": 0, "conduction_spin_splitting_coefficient_α_eV_Å": 0}, "structure": {"origin_choice": 2, "cell": {"a": 5.674, "c": 7.972}, "sites": [["Fr", "2a", 0.75, 0.25, 0.75], ["Cl", "2b", 0.75, 0.25, 0.25], ["O", "8g", 0.25, 0.5411, 0.645]], "relaxed_in": "r²SCAN", "starting_structure": "a guess, made by putting other elements into another crystal's structure, with its cell estimated from like compounds, by learned potentials and a fit to DFT's volumes"}, "ground_state": {"method": "r²SCAN", "program": "dft", "energy_above_hull_meV_per_atom": 21, "magnetic_order": "none"}, "notes_on_the_results": {"notes": ["Without the coupling, neither edge is a threefold level that lies clear of the other bands, so no split-off energy is given."]}, "run_times": {"this_property": ["r²SCAN+SOC single point with band energies (12 atoms, 36 k-points, with a search for the band edges over many further k-points): 2.7 min on 16 vCPUs (Intel Xeon)."]}}